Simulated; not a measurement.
{"material": "amorphous Sn₆₅In₂₁Zn₁₄ oxide", "nominal_atomic_percent": {"In": 7.62, "O": 63.7, "Sn": 23.59, "Zn": 5.08}, "how_its_cells_were_made": "The learned potential PET-MAD-S 1.6 cooled 6 melts of about 101 atoms (starting temperature 3300 to 3800 K) at 73 to 84 K/ps, with its pressure corrected to DFT's, to 45% of their starting temperature, and then to 300 K in a few ps. VASP, in r²SCAN+rVV10 without spin, then relaxed each glass's atoms and volume at 0 K. Springs kept the hot anions from pairing. So fast a quench leaves more disorder than a real glass has, and the composition may really crystallise or unmix.", "cell": "Number 4 of 6. One cell's values scatter about the glass's.", "atoms_in_the_cell": {"In": 8, "O": 65, "Sn": 24, "Zn": 5}, "structure": {"method": "A learned potential's quench, last relaxed in r²SCAN+rVV10 by our DFT code.", "cubic_cell_side_angstrom": 11.029, "positions_angstrom": {"In": [[9.69, 4.97, 6.95], [2.93, 4.39, 3.97], [6.36, 0.95, 9.3], [8.03, 6.64, 1.59], [4.06, 4.29, 9.42], [5.17, 7.48, 3.29], [7.12, 10.17, 3.61], [4.22, 8.96, 8.94]], "O": [[10.73, 6.52, 7.98], [0.33, 10.15, 1.1], [7.03, 7.45, 8.85], [3.85, 0.52, 5.04], [5.21, 8.59, 10.75], [10.03, 1.41, 8.87], [8.64, 9.45, 7.82], [8.74, 11.02, 2.25], [7.86, 10.92, 10.28], [7.39, 1.54, 7.52], [3.63, 10.56, 7.52], [5.63, 2.83, 9.05], [7.56, 3.93, 5.6], [10.85, 3.12, 7.09], [5.06, 0.55, 10.98], [7.56, 8.61, 1.05], [8.91, 2.45, 0.36], [4.85, 3.61, 3.46], [1.05, 6.41, 3.04], [9.71, 7.79, 2.39], [2.19, 8.23, 8.89], [1.45, 0.96, 7.22], [6.16, 5.94, 2.31], [5.34, 9.54, 2.6], [0.15, 4.24, 9.47], [2.66, 6.05, 5.26], [7.03, 3.64, 2.15], [0.78, 9.37, 3.76], [5.03, 2.63, 6.17], [2.92, 2.63, 8.54], [1.18, 3.58, 3.28], [9.67, 2.96, 3.21], [5.52, 5.21, 10.67], [9.81, 1.33, 5.42], [2.31, 3.06, 5.58], [1.31, 1.73, 10.55], [8.17, 4.37, 8.27], [9.43, 8.94, 10.38], [6.09, 9.9, 8.55], [2.72, 8.32, 1.13], [10.88, 9.84, 6.74], [0.93, 0.89, 4.13], [2.27, 8.82, 6.17], [10.92, 5.01, 1.19], [3.09, 0.33, 1.74], [6.82, 1.2, 3.48], [7.2, 8.0, 3.61], [6.12, 9.69, 5.56], [3.53, 8.39, 4.1], [8.95, 9.64, 4.64], [8.65, 5.67, 3.48], [2.51, 5.48, 10.53], [3.86, 3.18, 0.41], [10.63, 4.61, 5.13], [2.86, 5.54, 7.99], [8.25, 7.24, 6.25], [5.43, 5.99, 4.91], [0.62, 7.24, 10.85], [2.99, 10.3, 10.32], [4.8, 7.97, 7.04], [10.74, 7.35, 5.31], [0.5, 10.16, 9.29], [3.53, 5.56, 2.19], [5.46, 5.1, 7.73], [8.44, 5.6, 10.89]], "Sn": [[1.57, 7.69, 4.56], [6.94, 8.57, 7.09], [9.5, 9.44, 1.31], [0.35, 2.65, 5.0], [1.61, 10.0, 7.64], [1.9, 6.32, 1.21], [4.19, 6.08, 6.56], [9.01, 7.61, 4.36], [8.27, 2.0, 2.24], [7.18, 8.94, 10.16], [10.65, 10.61, 4.92], [6.74, 4.67, 3.98], [9.56, 10.58, 9.18], [1.3, 6.21, 9.1], [5.12, 4.37, 1.41], [0.83, 2.37, 8.72], [4.28, 9.86, 1.0], [9.76, 4.12, 10.85], [10.58, 4.79, 3.13], [4.09, 9.64, 5.63], [3.3, 1.72, 6.69], [1.39, 9.11, 10.77], [3.17, 1.38, 11.01], [6.57, 3.39, 7.31]], "Zn": [[9.2, 1.82, 7.13], [7.04, 5.57, 9.44], [10.0, 8.09, 7.12], [5.24, 1.8, 4.35], [1.52, 10.83, 2.64]]}}, "density": {"method": "The volume that VASP's r²SCAN+rVV10 gave after the learned potential's quench.", "known_error": "It was 4% from the measured density (root mean square) in 45 oxide glasses and dense films.", "g_per_cm3": 6.36}, "thermal_conductivity": {"method": "Calculated by the harmonic theory of Allen and Feldman, in r²SCAN+rVV10 without spin, by our plane-wave PAW DFT code. That relaxed the cell's atoms again at its volume, to 0.003 eV/Å, and found its force constants by perturbation theory, at 500 eV and Γ. They were interpolated to 4×4×4 wavevectors, with the long-ranged forces of the Born charges. A mode's diffusivity sums its couplings to the others by the heat flux, and we gave that sum's delta function a Gaussian's standard deviation of 1.1 meV, which is four spacings of the lower half of the modes. The modes have Bose–Einstein statistics, and the structure is frozen at every temperature. Anharmonicity, the long free paths of sound waves, any electrons' heat and a film's interfaces are left out.", "known_error": "It usually reads low, and it failed its check on films. For about 55 bulk oxide glasses at room temperature, it gave a median 0.8 of the measured value, and 0.65 to 1.1 for eight in ten. About a quarter of those were measured as diffusivities, which we multiplied by our own heat capacities. For 19 oxide and nitride films the median was 0.8 too, but that range was 0.5 to 1.6, and it predicted the changes between one laboratory's films no better than assuming none. In–Zn and In–Ga–Zn oxides read 0.45 to 0.75, and no oxide of Hf or Zr could be checked. Other temperatures are nearly unchecked, and the cold values can be much lower still, as Si₃N₄'s was at 100 K.", "at_300_k_w_per_m_k": 0.743, "along_x_y_and_z_at_300_k_w_per_m_k": [0.774, 0.685, 0.769], "by_temperature_w_per_m_k": {"100 K": 0.407, "150 K": 0.538, "200 K": 0.63, "250 K": 0.696, "300 K": 0.743, "400 K": 0.801, "500 K": 0.832, "600 K": 0.851}}, "dielectric_response": {"method": "Perturbation theory in r²SCAN+rVV10 by our DFT code, on a shifted 2×2×2 mesh, with the ions' part from the harmonic modes at Γ. One soft mode can dominate that part in a cell.", "known_error": "These weren't themselves checked against measurements. In 356 oxide cells both constants were a median 2% above those of a method in VASP, whose static constant erred by about 25% against measured oxides. That one was 1.6 to 1.8 times too high for five of nine films with much La or Zr, and only 0.4 to 0.6 of the four highest measured constants, those of Nb₂O₅, SrTa₂O₆, LaLuO₃ and a bismuth borate.", "electronic_dielectric_constant": 4.23, "static_dielectric_constant": 12.6, "mean_born_charges_e": {"In": 3.32, "O": -2.06, "Sn": 4.0, "Zn": 2.2}}, "run_times": ["r²SCAN+rVV10 relaxation, perturbation theory with a field and Allen–Feldman sums in our DFT code (102 atoms): 764 s on 16 vCPUs (AMD EPYC)."]}